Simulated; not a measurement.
{"formula": "TiFe6Al6", "space_group": "Immm", "property": "surface energy and work function", "of": {"face": "(0 1 1)", "termination": "half a plane of Fe, with 2 Al at 0.99 Å beneath it as cut"}, "method": {"name": "r²SCAN on a slab", "program": "dft", "known_error": "In our r²SCAN tests on four faces of Fe and Ni, work functions were 0.25 to 1.0 eV too low, and Fe's mean surface energy matched measurement; other magnets' are untested."}, "notes": ["The slab was started in the crystal's magnetic order, and no other was tried at the face.", "The surface stress is rough: in our test on one face of a metal, it went from 0.8 to 1.9 N/m with the mesh and the thickness.", "The moments are sizes, for each element's outermost atoms, however deep those lie. Each is within a sphere whose radius is about 0.4 of its atom's shortest bond, so a change in that bond at the face changes the value by that alone.", "The cut leaves half of one plane on each side, and a face that ends in a whole plane can have very different values.", "The cut breaks 27.4 Al–Al (2.70 to 3.15 Å), 27.4 Fe–Al (2.51 to 2.56 Å), 6.8 Fe–Fe (2.44 Å) and 6.8 Ti–Fe (3.23 Å) bonds per nm², for the two new faces together.", "The slab is bare and stoichiometric. A learned potential (PET-OMat) chose its cut and starting positions, from which r²SCAN relaxed it. A reconstruction may have been missed, and no other thickness was tried.", "The remaining notes are on the crystal's structure and ground state.", "r²SCAN can give a metal moments that are too large, or that the real one lacks, and can choose the wrong order."], "structure": {"cell": {"a": 4.896, "b": 8.423, "c": 8.46}, "sites": [["Ti", "2a", 0, 0, 0], ["Fe", "4h", 0, 0.2584, 0.5], ["Fe", "8k", 0.25, 0.25, 0.25], ["Al", "4g", 0, 0.3275, 0], ["Al", "4i", 0, 0, 0.3402], ["Al", "4j", 0.5, 0, 0.1779]], "relaxed_in": "r²SCAN", "starting_structure": "a calculated one, made by putting other elements into a structure from the Materials Project or the Crystallography Open Database and relaxing it with the learned potential PET-OMat", "slab": {"atoms": 52, "thickness_A": 11.9, "surface_cell": {"a": 4.9, "b": 11.94, "gamma": 90.0}}}, "values": {"surface_energy_J_per_m2": 2.2, "work_function_eV": 4.14, "tensile_surface_stress_averaged_over_directions_N_per_m": 1.4, "outer_atoms_move_out_from_slab_middle_A": {"Fe": -0.15}, "moment_within_spheres_of_topmost_atoms_μB": {"Fe": 2.83}, "their_moment_within_spheres_in_the_crystal_μB": {"Fe": 2.15}}, "ground_state": {"method": "r²SCAN", "program": "dft", "energy_above_hull_meV_per_atom": 0, "magnetic_order": "ferromagnetic"}, "notes_on_the_results": {"notes": ["Another cut of this face gives 2.19 J/m², as the mean of its two sides."]}, "run_times": {"this_property": ["The learned potential PET-OMat, first guess at the structure, which DFT may not use (13 atoms): 9 s on 4 vCPUs (Intel Xeon).", "The learned potential PET-OMat, screening and relaxations of candidate slabs, 3 runs (at most 96 atoms): from 68 s (1 face) to 3.2 min (12 faces) on 16 vCPUs (AMD EPYC), summing to 6.0 min.", "r²SCAN relaxation in a fixed cell, 4 runs (spin-polarised, cell with vacuum): from 89 s (39 atoms, 40 k-points, 5 steps) to 2.6 min (39 atoms, 36 k-points, 6 steps) on 16 vCPUs, summing to 7.8 min.", "r²SCAN single point, 8 runs (spin-polarised): from 1.7 min (52 atoms, 60 k-points, cell with vacuum) to 5.7 min (26 atoms, 660 k-points) on 16 vCPUs, summing to 22 min.", "Together these used 9.6 vCPU-hours.", "These runs were for 4 cuts of its faces together."]}}